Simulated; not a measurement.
{"material": "Boron phosphide on MoS₂, parallel", "series": ["One layer on MoS₂, parallel, on a common lattice: the upper layer changes", "Boron phosphide on one layer, parallel, on a common lattice: the lower layer changes"], "method": "Plane-wave PAW DFT in VASP, with static nuclei and a dipole correction, for a free-standing stack. It's relaxed in r²SCAN+rVV10 at 380 eV and 12×12 k-points, and again in each of rev-vdW-DF2, optB86b-vdW and LDA, on that method's own lattice. The layers are strained to one lattice, at which their tensions cancel, so there is no moiré. HSE06-D3(BJ) gives single points on the r²SCAN+rVV10 structures, at 350 eV and 9×9 k-points. The RPA is a single point on PBEsol's orbitals at the r²SCAN+rVV10 structures, at 350 eV and 6×6 k-points in a cell 18 Å high, extrapolated from a response of up to 150 eV, without its long-wave term. Levels are generalised Kohn–Sham ones, on the mesh and the lines of symmetry, or for HSE06 on its mesh and at the main method's edges and valleys. Spin–orbit coupling is left out unless it's named, and starts with spin were tried in r²SCAN+rVV10. Each layer's type of structure is assumed, and it may never have been made in that form. The whole upper layer is shifted along the cell's long diagonal, and at each shift only its mean place in the plane is held. Each stacking keeps its symmetry, which in the hollows is threefold. Barriers and stresses are read from a Fourier series through those energies and slopes. Real bilayers switch by moving their walls, so the barrier gives no coercive field. The FFT grids are set by hand, so that compared runs share them, and VASP warns wherever one is under its accurate size.", "definitions": "In the eclipsed stacking the facing anions lie over each other, and the hollow ones are a third and two thirds of the cell's long diagonal from it. A stacking's letters are its planes' sites from the bottom, with capitals for the anions and a space between layers. Two layers are parallel if the sites run the same way from the first plane of each to its second. The binding energy is against the layers alone on the same lattice, per area of one interface, and a spacing is between the facing planes of atoms. The potential's step is the electrostatic potential in the vacuum above less that below, and so is positive where the dipole points up. An electron's vacuum level is that much higher below than above. The polarisation is the dipole per area, which is ε₀ times the step. The moved electrons are those that cross the middle of a gap as the layers are put together.", "known_errors": ["Against measurements, r²SCAN+rVV10's mean absolute error, as a share of their mean, is 16% for the steps of BN's and four dichalcogenides' parallel stacks of 2 to 6 layers (chiefly Wang et al., arXiv:2108.07659, and Cao et al., arXiv:2407.20303; 14 values, mostly too low; 18% in changes between like cases, with 13 of 16 the right way; mark met); 2.8% for a BN bilayer's steps up to 1.7 GPa (arXiv:2609.30491; 5 values, mostly too high; 13% in changes between like cases, with 10 of 10 the right way; mark met); 6% for the splittings at K between the layers of WSe₂ (2 values; 36% in changes between like cases, with 1 of 1 the right way; mark met); 7% for bilayers' shear modes (10 values, mostly too low; 29% in changes between like cases, with 4 of 4 the right way; mark met); 6% for their breathing modes (7 values, mostly too low; 48% in changes between like cases, with 5 of 5 the right way; mark met); 51% for a shear wall's width in WS₂ (Weston et al., arXiv:1911.12664, who don't define it; 1 value, too high; mark missed); 0.3% for hexagonal layers' lattice constants, against their bulk crystals' (11 values, mostly too high; 2.2% in changes between like cases, with 53 of 53 the right way; mark met); 1.6% for the distances between layers' middles, against their bulk crystals' (13 values, mostly too high; 3.4% in changes between like cases, with 67 of 67 the right way; mark met). The marks are our own, and were set beforehand.", "Barriers and binding energies weren't checked against measurements. In an early sample of these bilayers, the bridge's energy differs from the RPA's by 6% (40 cases, and 30% at worst) in r²SCAN+rVV10, and by 77% (40 cases, mostly above, and 124% at worst) in HSE06-D3(BJ). Neither the RPA nor HSE06-D3(BJ) has its own spacings, on which that energy depends steeply.", "The LDA has no long-range dispersion. Its binding energies in an early sample of bilayers differ from r²SCAN+rVV10's by 34% (144 cases, mostly below, and 50% at worst).", "In an early sample, Quantum ESPRESSO differs from VASP by 7% (47 cases, mostly below, and at worst −9.9 against +1.9 mV) in the step, and 11% (56 cases, mostly below, and 18% at worst) in the bridge's energy. Each such percentage is the sum of the differences' sizes over the sum of the values'. A later case can differ by more than the sample's worst.", "A Janus layer's own step differs between the codes through Quantum ESPRESSO's potentials, which were made for PBE. In one MoSSe layer its step is 11% under VASP's with PseudoDojo's and 5% over with SG15's, while harder potentials move VASP's by under 2%.", "Band edges and gaps weren't checked against measurements. These methods' gaps, HSE06's included, are usually under a free layer's quasiparticle gap."], "layers_from_the_bottom": [{"layer": "MoS₂", "structure": "trigonal prismatic (H)", "r²SCAN+rVV10": {"own_lattice_constant_A": 3.171, "strain_percent": 0.45, "size_of_its_own_step_V": 0.0}}, {"layer": "boron phosphide", "structure": "a flat honeycomb", "r²SCAN+rVV10": {"own_lattice_constant_A": 3.199, "strain_percent": -0.41, "size_of_its_own_step_V": 0.0}}], "symmetry": "The two hollow stackings aren't related by symmetry, so they can differ in energy, and their dipoles needn't be opposite.", "lattice_constant_A": {"r²SCAN+rVV10": 3.185, "rev-vdW-DF2": 3.188, "optB86b-vdW": 3.187, "LDA": 3.152}, "binding_energy_in_the_lower_hollow_meV_per_A2": {"r²SCAN+rVV10": 20.28, "LDA": 13.79}, "stackings": {"first hollow": {"sites": "AbA Bc", "spacing_A": {"r²SCAN+rVV10": 3.368, "rev-vdW-DF2": 3.267, "optB86b-vdW": 3.272, "LDA": 3.17}, "potential's_step_mV": {"r²SCAN+rVV10": 197.4, "rev-vdW-DF2": 250.0, "optB86b-vdW": 239.7, "LDA": 260.7, "HSE06-D3(BJ)": 179.6}, "upward_force_left_on_the_upper_layer_eV_per_A_per_cell": {"HSE06-D3(BJ)": -0.092}, "electrons_moved_up_1e12_per_cm2": {"r²SCAN+rVV10": [-8.13]}, "shear_mode_of_rigid_layers_per_cm": {"r²SCAN+rVV10": 28.5, "rev-vdW-DF2": 30.0, "optB86b-vdW": 29.9, "LDA": 31.7}, "breathing_mode_of_rigid_layers_per_cm": {"r²SCAN+rVV10": 57.5, "rev-vdW-DF2": 60.4, "optB86b-vdW": 60.1, "LDA": 60.9}, "gap_eV": {"r²SCAN+rVV10": 1.007, "rev-vdW-DF2": 0.827, "rev-vdW-DF2 with spin–orbit coupling": 0.825, "optB86b-vdW": 0.835, "LDA": 0.692, "HSE06": 1.244}, "valence_and_conduction_edges_against_the_vacuum_above_eV": {"r²SCAN+rVV10": [-5.31, -4.303], "rev-vdW-DF2": [-5.297, -4.47], "rev-vdW-DF2 with spin–orbit coupling": [-5.297, -4.473], "optB86b-vdW": [-5.27, -4.435], "LDA": [-5.303, -4.611], "HSE06": [-5.427, -4.183]}, "their_places": {"r²SCAN+rVV10": ["K, with 2% and 98% on the layers from the bottom", "K, with 8% and 92% on the layers from the bottom"], "rev-vdW-DF2 with spin–orbit coupling": ["K, with 3% and 97% on the layers from the bottom", "K, with 12% and 88% on the layers from the bottom"], "HSE06": ["K, with 2% and 98% on the layers from the bottom", "K, with 7% and 93% on the layers from the bottom"]}}, "second hollow": {"sites": "AbA Ca", "energy_over_the_first_hollow_meV_per_cell": {"r²SCAN+rVV10": 35.45, "rev-vdW-DF2": 40.35, "optB86b-vdW": 39.74, "LDA": 45.48, "HSE06-D3(BJ)": 49.86, "RPA@PBEsol": 33.13}, "spacing_A": {"r²SCAN+rVV10": 3.609, "rev-vdW-DF2": 3.525, "optB86b-vdW": 3.529, "LDA": 3.493}, "potential's_step_mV": {"r²SCAN+rVV10": 174.2, "rev-vdW-DF2": 230.9, "optB86b-vdW": 218.1, "LDA": 236.4, "HSE06-D3(BJ)": 144.3}, "upward_force_left_on_the_upper_layer_eV_per_A_per_cell": {"HSE06-D3(BJ)": -0.076}, "electrons_moved_up_1e12_per_cm2": {"r²SCAN+rVV10": [-6.71]}, "breathing_mode_of_rigid_layers_per_cm": {"r²SCAN+rVV10": 51.5, "rev-vdW-DF2": 53.8, "optB86b-vdW": 53.6, "LDA": 49.0}, "gap_eV": {"r²SCAN+rVV10": 1.028, "rev-vdW-DF2": 0.933, "rev-vdW-DF2 with spin–orbit coupling": 0.929, "optB86b-vdW": 0.938, "LDA": 0.811, "HSE06": 1.281}, "valence_and_conduction_edges_against_the_vacuum_above_eV": {"r²SCAN+rVV10": [-5.314, -4.285], "rev-vdW-DF2": [-5.297, -4.364], "rev-vdW-DF2 with spin–orbit coupling": [-5.295, -4.366], "optB86b-vdW": [-5.272, -4.334], "LDA": [-5.294, -4.483], "HSE06": [-5.439, -4.157]}, "their_places": {"r²SCAN+rVV10": ["K, with 5% and 95% on the layers from the bottom", "K, with 100% and 0% on the layers from the bottom"], "rev-vdW-DF2 with spin–orbit coupling": ["K, with 8% and 92% on the layers from the bottom", "K, with 11% and 89% on the layers from the bottom"], "HSE06": ["K, with 4% and 96% on the layers from the bottom", "K, with 100% and 0% on the layers from the bottom"]}}, "bridge": {"sites": "midway between the hollows", "energy_over_the_first_hollow_meV_per_cell": {"r²SCAN+rVV10": 23.97, "LDA": 30.09, "HSE06-D3(BJ)": 34.18, "RPA@PBEsol": 22.84}, "spacing_A": {"r²SCAN+rVV10": 3.528, "LDA": 3.369}, "potential's_step_mV": {"r²SCAN+rVV10": 176.6, "LDA": 238.3, "HSE06-D3(BJ)": 152.5}, "upward_force_left_on_the_upper_layer_eV_per_A_per_cell": {"HSE06-D3(BJ)": -0.081}}, "eclipsed": {"sites": "AbA Ab", "energy_over_the_first_hollow_meV_per_cell": {"r²SCAN+rVV10": 44.29, "rev-vdW-DF2": 43.65, "optB86b-vdW": 43.6, "LDA": 40.55, "HSE06-D3(BJ)": 61.51}, "spacing_A": {"r²SCAN+rVV10": 3.682, "rev-vdW-DF2": 3.572, "optB86b-vdW": 3.576, "LDA": 3.491}, "potential's_step_mV": {"r²SCAN+rVV10": 111.9, "rev-vdW-DF2": 155.2, "optB86b-vdW": 145.3, "LDA": 129.9, "HSE06-D3(BJ)": 87.6}, "upward_force_left_on_the_upper_layer_eV_per_A_per_cell": {"HSE06-D3(BJ)": -0.074}}}, "sliding_between_the_hollows": {"note": "In r²SCAN+rVV10, rev-vdW-DF2, optB86b-vdW and LDA only one hollow is a well, so there is no second state to switch to.", "change_in_the_step_from_the_first_to_the_second_mV": {"r²SCAN+rVV10": -23.2, "rev-vdW-DF2": -19.1, "optB86b-vdW": -21.6, "LDA": -24.3, "HSE06-D3(BJ)": -35.4}, "half_the_change_in_polarisation_pC_per_m": {"r²SCAN+rVV10": 0.103, "rev-vdW-DF2": 0.085, "optB86b-vdW": 0.096, "LDA": 0.108, "HSE06-D3(BJ)": 0.157}, "methods_agree_on_that_change's_sign": "yes", "methods_agree_on_the_lower_hollow": "yes"}, "r²SCAN+rVV10_along_the_long_diagonal": {"shift_from_the_eclipsed_stacking_A": [0.0, 0.92, 1.839, 2.299, 2.759, 3.218, 3.678, 4.598], "energy_meV_per_cell": [44.29, 27.75, 0.0, 8.78, 23.97, 33.26, 35.45, 37.4], "spacing_A": [3.682, 3.56, 3.368, 3.421, 3.528, 3.593, 3.609, 3.631], "potential's_step_mV": [111.9, 150.4, 197.4, 189.2, 176.6, 173.5, 174.2, 147.5]}, "second_code": {"method": "rev-vdW-DF2 in Quantum ESPRESSO, with PseudoDojo's norm-conserving potentials at 90 Ry, on VASP's structures", "bridge's_energy_over_the_first_hollow_meV_per_cell": {"VASP": 26.96, "Quantum ESPRESSO": 26.69}, "first_hollow's_step_mV": {"VASP": 250.0, "Quantum ESPRESSO": 246.6}}, "r²SCAN+rVV10_structure_in_the_first_hollow": {"cell_A": [[2.7587, -1.5927, 0.0], [2.7587, 1.5927, 0.0], [0.0, 0.0, 21.0]], "fractional_positions": {"S": "0.0000 0.0000 0.3466; 0.0000 0.0000 0.4947", "Mo": "0.3333 0.3333 0.4206", "P": "0.3333 0.3333 0.6550", "B": "0.6667 0.6667 0.6552"}}, "run_times": ["rev-vdW-DF2 single point in Quantum ESPRESSO, 3 runs (5 atoms): 114 to 146 s each on 16 vCPUs (Intel Xeon)."]}